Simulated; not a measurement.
{"formula": "V(CO3)2", "space_group": "P-1", "property": "refractive index and optical absorption", "method": {"name": "r²SCAN+U+rVV10 by independent particles, moved to HSE06's gap, without excitons, local fields, phonons or spin–orbit coupling", "program": "dft", "known_error": "We have no test on magnets, and in our tests on 54 other crystals with direct gaps over 1.2 eV, it missed the refractive index measured below the gap by 3% on average."}, "notes": ["The onsets share the error of HSE06's gap. In our tests on seven magnetic oxides of Ti or V, HSE06's gap was 0.9 to 2.2 eV wider than the measured one.", "The remaining notes are on the crystal's structure and ground state.", "r²SCAN+U+rVV10 can choose the wrong magnetic order, or give one to a crystal that really has none.", "A U can give moments to a compound with one d electron that really has none, as it does the metal SrVO₃, and VO₂, whose ions really pair.", "With a U, an order of the d orbitals can distort a crystal far more than it really does."], "caution": "Some of these results are doubtful; see the notes after them.", "structure": {"cell": {"a": 4.624, "b": 4.646, "c": 4.807, "alpha": 89.81, "beta": 89.73, "gamma": 61.4}, "sites": [["V", "1a", 0, 0, 0], ["C", "2i", 0.3282, 0.3448, 0.2269], ["O", "2i", 0.0784, 0.6317, 0.2357], ["O", "2i", 0.2758, 0.0936, 0.2209], ["O", "2i", 0.3812, 0.6981, 0.7712]], "relaxed_in": "r²SCAN+U+rVV10 (U = 1 eV on V)", "starting_structure": "a calculated one from the Materials Project"}, "values": {"refractive_index_at_long_wavelengths": 2.02, "electronic_permittivity": 4.08, "refractive_index_at_589_nm": 2.11, "refractive_index_at_589_nm_by_polarisation": {"at 14° from c": 1.78, "at 56° from b": 2.16, "at 30° from a": 2.34}, "birefringence_at_long_wavelengths": 0.482, "birefringence_at_589_nm": 0.557, "abbe_number": 14, "onset_of_direct_absorption_at_1_per_μm_eV": 2.92, "onset_above_band_gap_eV": 0.25, "onset_of_direct_absorption_at_10_per_μm_eV": 3.67, "direct_absorption_at_589_nm_per_μm": 0, "efficiency_of_an_ideal_solar_cell_0.5_μm_thick_by_direct_absorption_percent": 3.7}, "ground_state": {"method": "r²SCAN+U+rVV10", "program": "dft", "energy_above_hull_meV_per_atom": 68, "magnetic_order": "antiferromagnetic"}, "notes_on_the_results": {"notes": ["Every transition is moved up by 1.58 eV, which makes the least direct gap 2.90 eV, as in HSE06. The band gap in HSE06 is 2.67 eV, and without phonons nothing is absorbed between the two.", "The transition across r²SCAN+U+rVV10's least direct gap is forbidden or nearly so: its Kane energy 2|p|²/m is under 0.01 eV. No transition at that point up to 3.0 eV higher has a mean Kane energy of 1 eV.", "Some polarisation reaches 1 per μm at 2.90 eV, and each has done so by 3.21 eV. But they don't all reach it at once until 3.70 eV.", "Up to 10 eV, the mean ε₂, smoothed by 0.1 eV, has 6 peaks, of which the lowest in energy and the most prominent are 0.32 at 3.1 eV, 2.7 at 4.1 eV, 4.4 at 4.9 eV and 3.8 at 7.2 eV.", "Sunlight (AM1.5G) offers 4.3 mA/cm² above the band gap of 2.67 eV, of which a film 500 nm thick on a mirror, with no reflection at its front, absorbs 1.7 by direct transitions. With only the radiative loss of a perfect absorber with that gap, a film's efficiency would be 3.7%. That is as uncertain as the absorption near the edge.", "The shift exceeds the gap that it corrects, so the strength of the absorption near the edge is uncertain. Where that absorption is strong, the index is uncertain too, even at long wavelengths. In a magnet one shift for all transitions is crude, and those within an ion's own shell, which colour many such crystals, are missing. Local fields would lower the index and the absorption most for light polarised perpendicular to its layers. In our tests on four layered semiconductors, that index less the one within the layers was 0.2 to 0.6 too high, so a large birefringence may be half the real one, and a small one many times too small or of the wrong sign.", "The remaining notes are on the crystal's structure and ground state.", "The crystal's relaxation began in space group R-3 with 9 atoms in the primitive cell, and didn't keep that symmetry.", "Another structure of this formula, one from the Materials Project in space group P2_1/c, lies 22 meV per atom below the crystal.", "The pattern of the opposed spins is in doubt, since the order that was lowest in rougher runs seems to lack a change of structure by which the ground state gained."]}, "run_times": {"this_property": ["HSE06 single point with band energies (18 atoms, 50 k-points, bands at 10 k-points, spin-polarised): 51 s on 16 vCPUs (Intel Xeon).", "r²SCAN+U+rVV10 single point with independent-particle optics (18 atoms, 216 k-points, 112 bands, k·p interpolation between the k-points, spin-polarised): 90 s on 16 vCPUs (Intel Xeon).", "r²SCAN+U+rVV10 single point with independent-particle optics (18 atoms, 216 k-points, 1 k-point for the optics, 33 empty bands, spin-polarised): 57 s on 16 vCPUs (Intel Xeon).", "Together these used 53 vCPU-minutes."]}}